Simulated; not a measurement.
{"fragment": "AlCpI", "formula": "AlC5H5I", "abbreviations": {"Cp": "cyclopentadienyl, C5H5"}, "face": "Al₃Ta(110)", "about": "Part of a network of reactions for the thermal atomic layer deposition of Al3Ta on itself. The slab was cut from the crystal at rev-vdW-DF2's lattice (a = 3.846, c = 8.550 Å), and is 8.1 Å thick, with its lowest 57% of atoms held and Al outermost. In rev-vdW-DF2 it had the lowest surface energy of 23 endings of 9 low-index faces that aren't polar, each in its smallest cell, at chemical potentials midway between those of the film's equilibria with its two neighbouring solids. In rev-vdW-DF2's tests of this slab with Cl, CO and an adatom, a finer k-mesh than the energies' moved an energy of adsorption by up to 0.01 eV (0.7%), a wider cell (where the site was the same) by 0.01 eV (0.6%), and more held layers by 0.04 eV (2.3%), where the percentages are of those energies' mean size.", "method": "Plane-wave PAW DFT. rev-vdW-DF2 made the structures and vibrations, from starts that learned potentials proposed, and r²SCAN+rVV10, optB88-vdW and RPBE are single points on those structures. optB88-vdW is close kin to rev-vdW-DF2, so their agreement shows little, and RPBE has no dispersion, so it binds large fragments too weakly. A star marks what is adsorbed. Each fragment is alone in its cell on a clean face, where a film that grows is crowded and rough. Energies are electronic, with no zero-point energy unless they say so. The slab is Al66Ta18, with its lowest 48 atoms held, in a cell of 1.40 nm² by 25 Å, with a dipole correction. Its k-mesh is 2×2 shifted for structures and 3×3 for energies, which are extrapolated from a Gaussian smearing of 0.2 eV. Each energy had a search for lower electronic states. rev-vdW-DF2's also tested for a magnet, and the other methods have spin only where it found one. Free molecules and solids were relaxed in rev-vdW-DF2 too, in cells and meshes of their own, and each method has one cutoff for them and the slab. Atoms count as bonded within 1.22 times the sum of their covalent radii plus 0.1 Å, and hollows of different stacking aren't told apart. Wavenumbers are with the slab held still, so by the reduced mass the stretch of a bond to one of its atoms is too low, by up to about half where that atom is much the lighter.", "search": "The learned potential PET-MAD relaxed 112 starts, which were made by docking it at random sites. It then tried 96 changes to the lowest. Another learned potential relaxed 144 more starts. DFT relaxed 5 of the proposed structures.", "known_errors": ["Against 9 binding energies of H, O and small molecules on Ru, Rh and Ir, derived from measurements, the mean absolute error was 0.33 eV (29% of the mean size) in rev-vdW-DF2, 0.49 (43%) in r²SCAN+rVV10, 0.33 (29%) in optB88-vdW and 0.29 (25%) in RPBE. In rev-vdW-DF2, all of them were too strong. RPBE's error is mostly that of NH₃ and two alkanes, which it binds too weakly or not at all. In rev-vdW-DF2, 7 differences between them of over 0.2 eV (0.61 on average) were 25% off, and 100% had the right sign. So rev-vdW-DF2 missed our pass mark (0.2 eV and 25%, with differences under 50% off and 85% right in sign). Trends between faces are barely tested. No measured case had a halogen, a precursor or a large ligand, or was on Mo or a compound.", "In all 26 whole reactions that were checked against tabulated enthalpies (of metal halides, carbonyls and RuO₄), all four methods put the way from the gaseous precursor to the film too far uphill, by a mean 1.6 to 1.9 eV a molecule (47% to 57% of the mean size). Their spread doesn't show this error, and how it's shared among the steps is unknown.", "A random 75 early fragments were searched again, about three times as hard and from another seed. In rev-vdW-DF2 that found a state over 0.1 eV lower (3% of a mean formation energy) in 6 of them, by at most 0.8 eV. The larger ones among them had had about 50 to 65 starts on PET-MAD, where later ones have 112."], "first_starts_that_became_something_else_on_PET-MAD": {"Al(Cp)* + I*": 35}, "formation_energy_eV": {"reaction": "Al(solid) + 5 CH4(g) + HI(g) → AlCpI* + 8 H2(g)", "rev-vdW-DF2": 3.33, "r²SCAN+rVV10": 3.99, "optB88-vdW": 3.21, "RPBE": 5.02, "range": "1.81 eV, 47% of their mean size (0.78 eV without RPBE)", "signs": "agree"}, "in_rev-vdW-DF2": {"bonded": "Al to 4 Al and 1 Ta; I to 1 Al", "bonds_to_the_slab_Å": {"Al1–Ta(s)": [2.62], "Al1–Al(s)": [2.89, 2.91, 3.04, 3.08], "I12–Al(s)": [2.85]}, "own_bonds_Å": {"Al1–C2": 2.13, "Al1–C4": 2.47, "C2–C4": 1.45, "C4–C6": 1.4, "C6–C8": 1.43, "C2–C10": 1.44, "C8–C10": 1.4, "Al1–I12": 2.77}, "bader_charge_e": -0.48, "bader_charges_e": {"Al1": 0.99, "C2": -0.45, "C4": -0.16, "C6": -0.12, "C8": -0.16, "C10": -0.14, "I12": -0.73}, "work_function_eV": {"clean": 4.01, "with_it": 3.76}, "d_band_centre_of_the_bonded_atoms_when_clean_eV": 0.47, "largest_move_of_a_slab_atom_Å": 0.13, "wavenumbers_cm-1": "17 44 50 80 84 107 124 132 176 204 249 393 581 594 732 763 768 815 821 851 879 978 993 1045 1053 1099 1235 1319 1359 1397 1438 3095 3103 3119 3125 3133", "poses_and_their_eV_above_it_on_the_structures_mesh": [["Al to 4 Al and 1 Ta; I to 1 Al", 0.0], ["Al to 2 Al and 1 Ta; C to 1 Al; I to 1 Al", 0.34]], "structure_Å": "Al1 0.00 0.00 1.44; C2 0.66 1.00 3.21; H3 0.95 0.15 3.83; C4 -0.67 1.59 3.20; H5 -1.58 1.11 3.56; C6 -0.56 2.90 2.70; H7 -1.37 3.61 2.60; C8 0.82 3.16 2.43; H9 1.22 4.12 2.11; C10 1.57 2.02 2.75; H11 2.65 1.92 2.73; I12 -1.17 -2.06 2.88; Ta(s) 0.04 0.14 -1.17; Al(s) 1.45 -2.06 -0.02; Al(s) -1.36 2.31 0.00; Al(s) -1.38 -2.11 0.04; Al(s) 1.45 2.32 0.03"}, "run_times": ["a search for a fragment's poses with the learned potential PET-MAD (96 atoms): 1,332 s on 16 vCPUs (Intel Xeon).", "relaxations with a learned potential, and not DFT (96 atoms): 29 s on one shared H100.", "rev-vdW-DF2 relaxation of a slab, 6 runs (84 to 96 atoms): 35 to 1,060 s each on 16 vCPUs (AMD EPYC, Intel Xeon).", "rev-vdW-DF2 single point on a slab, with a search for lower electronic states, 3 runs (84 to 96 atoms): 18 to 294 s each on 16 vCPUs (AMD EPYC, Intel Xeon).", "r²SCAN+rVV10 single point on a slab, with a search for lower electronic states, 2 runs (84 to 96 atoms): 126 to 132 s each on 16 vCPUs (AMD EPYC).", "optB88-vdW single point on a slab, with a search for lower electronic states, 2 runs (84 to 96 atoms): 29 to 94 s each on 16 vCPUs (AMD EPYC, Intel Xeon).", "RPBE single point on a slab, with a search for lower electronic states, 2 runs (84 to 96 atoms): 28 to 40 s each on 16 vCPUs (AMD EPYC).", "rev-vdW-DF2 force constants of an adsorbate by finite differences in the DFT code, 2 runs (96 atoms): 486 to 1,930 s each on 16 vCPUs (AMD EPYC, Intel Xeon)."]}